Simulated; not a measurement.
{"formula": "Ag3MnCr8S16", "space_group": "R3m", "property": "magnetic moments under pressure", "method": {"name": "r²SCAN, from cells of slightly less and more volume with the shape and atoms relaxed, at 0 K", "program": "dft", "known_error": "In our tests of r²SCAN on three strongly magnetic metals, the net moment's fall with pressure was within 12% of the measured one in two of them, but three times too small in YFe₂, and in 29 crystals whose d ln m/d ln V was 1 or more, another meta-GGA found no magnetic order in half, and typically differed by a factor of two in the rest."}, "notes": ["The remaining notes are on the crystal's structure and ground state.", "Without a U, r²SCAN can turn an insulating sulfide or selenide with moments into a metal, as r²SCAN did GaV₄S₈ in our tests, though most such metals had no gap in HSE06 either.", "r²SCAN can give a metal moments that are too large, or that the real one lacks, and can choose the wrong order."], "caution": "The crystal's structure or ground state is in some doubt; see the notes after the results.", "structure": {"cell": {"a": 7.167, "c": 35.087}, "sites": [["Ag", "3a", 0, 0, 0], ["Ag", "3a", 0, 0, 0.1252], ["Ag", "3a", 0, 0, 0.4996], ["Mn", "3a", 0, 0, 0.6245], ["Cr", "3a", 0, 0, 0.3134], ["Cr", "3a", 0, 0, 0.8118], ["Cr", "9b", 0.165, 0.835, 0.8954], ["Cr", "9b", 0.1659, 0.8341, 0.3955], ["S", "3a", 0, 0, 0.1951], ["S", "3a", 0, 0, 0.43], ["S", "3a", 0, 0, 0.6917], ["S", "3a", 0, 0, 0.9304], ["S", "9b", 0.1479, 0.8521, 0.7678], ["S", "9b", 0.1529, 0.8471, 0.2692], ["S", "9b", 0.1851, 0.8149, 0.023], ["S", "9b", 0.1857, 0.8143, 0.5228]], "relaxed_in": "r²SCAN", "starting_structure": "a guess, made by putting other elements into another crystal's structure, and relaxing or resizing it with learned potentials"}, "values": {"log_moment_slope_with_log_volume": 0.54, "hydrostatic_bulk_modulus_GPa": 87.6}, "ground_state": {"method": "r²SCAN", "program": "dft", "energy_above_hull_meV_per_atom": 2, "magnetic_order": "ferromagnetic"}, "notes_on_the_results": {"notes": ["With 2% less and more volume (steps of 0.02 in ln V), and the shape and atoms relaxed, in the same magnetic order, the pressure changes by +1.83 and −1.67 GPa, which is a bulk modulus of 87.6 GPa. Each 1% of volume changes a by 0.33% and c by 0.34%.", "The integral of the spin density's size, which is 1.18 μB per atom, changes by −1.07% when squeezed and by +1.08% when stretched, so d ln m/d ln V is 0.54. The net moment changes by −0.003 and +0.002 μB per formula unit.", "The remaining notes are on the crystal's structure and ground state.", "The Mn ions lie on a symmetry axis and, by a rough count from the net moment, may have their d level partly filled, and no run started from a Jahn–Teller distortion that alternates from ion to ion. So r²SCAN could have missed a gap that needs such a distortion, or an order of the orbitals or charges.", "The ground state's Fermi level lies about 0.4 eV below a gap of about 1.1 eV, with 3 holes between them for every 28 atoms."]}, "run_times": {"this_property": ["r²SCAN relaxation in a fixed cell, 5 runs (28 atoms, 196 k-points, spin-polarised): from 89 s (2 steps) to 2.9 min (4 steps) on 16 vCPUs (AMD EPYC), summing to 10 min."]}}